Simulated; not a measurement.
{"subject": "A step of wet etching: the In–Sb bond of InCl₂(H₂O)–SbH₂, attacked in water by H₂O₂, as an oxidant, with 3 further water molecules", "context": "The cluster is a free molecule that stands for one site of InSb, with no lattice to hold it. A metal starts with at most four neighbours here, fewer than it has in many solids, and so may react far more easily than its film. Its levels include its uptake of water, which is taken to be fast, so they aren't like for like with a nonmetal's. It can take up only the case's own few waters, which it shares with any second metal, so it may still have too few. The etchant is met in peroxide baths. Clusters and etchants are crossed systematically, so this needn't be a workable etch, and one step's rate isn't a film's etch rate.", "cluster_smiles": "[OH2]->[In:1]([Cl])([Cl])[SbH2:2]", "etchant_smiles": "[OH:3][OH:4]", "numbered_atoms": "1 is the centre, 2 leaves it, and 3 or an atom like it attacks, and parts from 4. Protons on N, O, S and halogens are free to move, so the names are of the starting forms.", "total_charge": 0, "method": {"search": "A learned potential (OrbMol-v2), with a correction for the solvent that we fitted to DFT, searched at random for the complexes, intermediates and saddles, with protons passing directly or by way of the other molecules. It kept only paths on which the named etchant breaks the named bond, though a water may bind the centre too, and which leave the cluster's other bonds whole. So an attack by another of the molecules, on another bond or on a capping group may be faster. Most of that search ran on a quicker network that we taught to copy the potential, which then refined the lowest. A second search tried more of the waters on each metal, and other ways of sharing them and their protons, at the minima and saddles of the likelier paths, and a third did so again at those that then seemed to decide the barrier. DFT converged those that seemed clearly lower, and ωB97M-V chose among them. B3LYP-D4 binds each of a metal's ligands about 10 kJ/mol more weakly than ωB97M-V. That, and its liking for H₃O⁺, were then allowed for in choosing those forms, the paths and the side wells. A further search sought only a 1,2-shift, in which the oxidant's O binds one end of the bond, and the other end moves on to it as the oxidant splits. All structures are closed shells, so no path by way of radicals, or of the solid's own electrons and holes, was searched.", "structures_and_vibrations": "B3LYP-D4 in PySCF, in a C-PCM continuum of water with SMD's radii (but at least 2 Å for metals), then converged the lowest candidates, followed each saddle downhill to both its ends by relaxations in short steps, and gave the vibrations, by differences of its forces. Its basis is def2-SVP on H to F, and def2-TZVP on heavier atoms without the main groups' f functions, with diffuse functions on N, chalcogens and halogens. Every structure, vibration and energy here is from DFT or beyond. ", "energies": "Final energies are single points by PySCF, in the def2-TZVPD basis with density fitting, in SMD's continuum of water at 25 °C, with SMD18's radii for Br and I and at least 2 Å for each metal. Elements past Kr have def2's scalar-relativistic core potentials, and there is no other relativity, no spin–orbit coupling and no counterpoise correction. The second continuum is C-PCM, with 1.2 times the van der Waals radii (1.32 Å for H, and at least 2.4 Å for metals) and no surface tensions. The values in a vacuum are on the same structures. There most ions with two or more negative charges don't bind their last electrons, which only the basis holds in. CCSD(T) is a composite estimate of its basis limit in a vacuum, with ωB97M-V's solvation energy added: Hartree–Fock in quadruple zeta, MP2's correlation extrapolated from triple and quadruple zeta (both by PySCF), and Psi4's DLPNO-CCSD(T) less its local MP2 in triple zeta, with its normal cut-offs, but for a tight one on pairs and looser ones on triples. The bases are jun-cc-pV(n+d)Z for H, B to F and Al to Cl, cc-pwCVnZ for the d block, and aug-cc-pwCVnZ less its highest diffuse shell for the heavier p block, with core potentials from Cu on. The d block's outer cores and the heavier p block's d shells are correlated, and other cores are frozen. On 14 small reactions of ours, the local approximation was 0.014 eV (0.6% of their mean size) from canonical CCSD(T) on average, and at most 0.04 eV (3%), and bound every complex a little too weakly.", "charges_and_bond_orders": "Charges, Wiberg's bond orders (both in intrinsic atomic orbitals) and frontier levels are ωB97M-V's in SMD. Atoms are numbered by their lines in that point's own structure, and angles are in degrees.", "free_energies": "A free energy adds to each method's energy the zero-point and thermal terms of a rigid rotor and harmonic oscillator, with Grimme's free-rotor entropy for soft modes, at 1 mol/L. Each state is the lowest arrangement that was found for it, with no symmetry number or entropy of conformers, so values are for one bond. Changes of conformer and of hydrogen bonds, the moves of protons away from an intermediate's centre or within the reactants' and products' complexes, and a metal's uptake of water are all taken to be fast.", "barriers_and_rates": "The barrier is the largest rise in free energy along the path, from the separate reactants, their complex, or any intermediate that is reached before that rise's top. B3LYP-D4, with estimated thermal terms, judges which minima off the path are so reached. But where such a minimum seemed deep enough to raise the barrier, and its way in lay within about 30 kJ/mol of that top, ωB97M-V at 25 °C settles it for all methods. Every method's barrier is along the path that is lowest by ωB97M-V, which needn't be its own lowest. Rates are Eyring's, with no tunnelling or recrossing. The continuum is that of pure water at 25 °C at every temperature, which is a rough stand-in for a hot or concentrated bath, and its own entropy is counted in the energy. Bringing molecules together costs a gas's entropy here, so a barrier from the separate reactants probably grows too fast with temperature, by roughly 15 kJ/mol in 100 K, and these rates give no reliable activation energy."}, "known_errors": "These calculations missed their check against measurements, in every method. On 31 measured rates of molecules in water, ωB97M-V's barriers are 13 kJ/mol (17%) off on average, which is over a hundredfold in rate. It orders 49 of 53 clearly different pairs of molecules' rates rightly, but its differences are about as far off as the measured ones are large. Against 19 etch rates of Si, Ge and their compounds, each taken as one site's barrier, it's 27 kJ/mol (30%) off, and orders only 16 of 21 clear pairs rightly, so it doesn't predict selectivities. Its 22 activation energies are 30 kJ/mol (51%) too low on average. No molecule tested an oxidation, fluoride's attack on Si, or any bond of Si or Ge but Si–O, and nothing tested HfO₂, ZrO₂, a low-k film or any III–V compound but AlN. For metals, ωB97M-V's barriers are 15 kJ/mol (29%) too low on average for eight exchanges on dissolved Al and Ga. Against nine etch rates of metals' oxides they are 44 (54%) too low, and order only 8 of 14 clear pairs rightly. In our oxidations by peroxides, ωB97M-V is on average 14 kJ/mol (about 12% of the barrier) above CCSD(T) at 100 highest saddles whose O–O is over 1.7 Å, by up to 49, but on average level with it at 292 shorter ones. So a barrier with a long O–O is probably too high, and its choice between two mechanisms with unlike O–O lengths is unreliable. The products' complex is the lowest oxidised form that was found, which may lie further steps beyond the last saddle. In our own tests, three new searches in place of the one, with an earlier and less thorough way of following them up, moved 102 barriers by 4 kJ/mol (6%) on average, 13 of them by over 10, and by at most 26. Converging and vibrating the structures again in a triple-zeta basis on every atom moved 21 smaller cases' barriers by 1.2 kJ/mol (1.4%) on average, and by at most 4. The forces leave out the grid's response. Adding it, on a finer grid, moved 34 structures' free energies by 0.3 kJ/mol on average (0.4% of a typical barrier), and by at most 3.", "separate_reactants": {"about": "The zero of every level is the cluster alone at 1 mol/L, and the etchant together with its waters at 1 mol/L, each in the continuum. Its metal has taken up no more water there, so the other levels include any that it then binds.", "cluster": {"centre": "In2", "centre's_charge": 0.97, "centre's_neighbours": [{"atoms": "In2–Sb5", "group": "SbH₂, which leaves", "length_ang": 2.784, "bond_order": 1.0, "charge": 0.18}, {"atoms": "In2–O1", "group": "OH₂", "length_ang": 2.32, "bond_order": 0.25, "charge": -0.72, "hydrogen_bonds_accepted": 0, "angle_from_the_leaving_atom": 109}, {"atoms": "In2–Cl3", "group": "Cl", "length_ang": 2.46, "bond_order": 0.66, "charge": -0.56, "hydrogen_bonds_accepted": 0, "angle_from_the_leaving_atom": 124}, {"atoms": "In2–Cl4", "group": "Cl", "length_ang": 2.456, "bond_order": 0.66, "charge": -0.56, "hydrogen_bonds_accepted": 0, "angle_from_the_leaving_atom": 125}], "highest_filled_eV": -8.753, "lowest_empty_eV": 0.06, "imaginary_modes_counted_as_real_per_cm": ["52i"]}, "etchant_with_its_waters": {"molecules": "H₂O₂ + 3 H₂O", "highest_filled_eV": -10.452}}, "mechanism": "oxidation in several steps", "lowest_path_found": [{"point": "the reactants' complex", "molecules": "InSbH₄OCl₂ + H₂O₂ + 3 H₂O", "free_energy_at_25_C_kJ_per_mol": {"ωB97M-V": 12.0, "PBE0-D3(BJ)": 5.2, "r²SCAN-D4": 5.1, "LC-ωPBE-D3(BJ)": 11.8, "ωB97M-V in C-PCM": 15.4}, "energy_without_thermal_terms_by_ωB97M-V_kJ_per_mol": -50.1, "centre": "In2", "centre's_charge": 0.94, "centre's_neighbours": [{"atoms": "In2–Sb5", "group": "SbH₂, which leaves", "length_ang": 2.785, "bond_order": 1.0, "charge": 0.21}, {"atoms": "In2–O1", "group": "OH₂", "length_ang": 2.239, "bond_order": 0.31, "charge": -0.75, "hydrogen_bonds_accepted": 0, "angle_from_the_leaving_atom": 113}, {"atoms": "In2–Cl3", "group": "Cl", "length_ang": 2.528, "bond_order": 0.56, "charge": -0.54, "hydrogen_bonds_accepted": 2, "angle_from_the_leaving_atom": 119}, {"atoms": "In2–Cl4", "group": "Cl", "length_ang": 2.45, "bond_order": 0.69, "charge": -0.54, "hydrogen_bonds_accepted": 0, "angle_from_the_leaving_atom": 128}]}, {"point": "saddle 1", "what": "Between the two ends of its descents, In2–O7 forms, H19 moves from O10 to O9 and H21 moves from O7 to O10.", "unstable_mode_per_cm": "368i", "that_mode_mostly_changes": ["O10–H19", "O9–H19"], "free_energy_at_25_C_kJ_per_mol": {"ωB97M-V": 66.3, "PBE0-D3(BJ)": 59.4, "r²SCAN-D4": 43.6, "LC-ωPBE-D3(BJ)": 63.6, "ωB97M-V in C-PCM": 60.2}, "energy_without_thermal_terms_by_ωB97M-V_kJ_per_mol": 12.6, "centre": "In2", "centre's_charge": 0.95, "centre's_neighbours": [{"atoms": "In2–Sb5", "group": "SbH₂, which leaves", "length_ang": 2.797, "bond_order": 0.95, "charge": 0.1}, {"atoms": "In2–O1", "group": "OH₂", "length_ang": 2.331, "bond_order": 0.25, "charge": -0.73, "hydrogen_bonds_accepted": 0, "angle_from_the_leaving_atom": 126}, {"atoms": "In2–Cl3", "group": "Cl", "length_ang": 2.562, "bond_order": 0.56, "charge": -0.61, "hydrogen_bonds_accepted": 0, "angle_from_the_leaving_atom": 107}, {"atoms": "In2–Cl4", "group": "Cl", "length_ang": 2.493, "bond_order": 0.62, "charge": -0.57, "hydrogen_bonds_accepted": 0, "angle_from_the_leaving_atom": 130}, {"atoms": "In2–O7", "group": "O(O)", "length_ang": 2.313, "bond_order": 0.28, "charge": -0.52, "hydrogen_bonds_accepted": 2, "angle_from_the_leaving_atom": 91}], "other_changing_bonds": [{"atoms": "O7–H21", "length_ang": 1.541, "bond_order": 0.18}, {"atoms": "O9–H19", "length_ang": 1.143, "bond_order": 0.49}, {"atoms": "O10–H19", "length_ang": 1.29, "bond_order": 0.35}, {"atoms": "O10–H21", "length_ang": 1.028, "bond_order": 0.66}], "other_imaginary_modes_counted_as_real_per_cm": ["13i"]}, {"point": "intermediate 1", "what": "an intermediate with the bond whole, and a new group other than water on the metal", "molecules": "InSbH₃O₂Cl₂⁻ + H₃O⁺ + 3 H₂O", "free_energy_at_25_C_kJ_per_mol": {"ωB97M-V": 43.8, "PBE0-D3(BJ)": 31.3, "r²SCAN-D4": 27.3, "LC-ωPBE-D3(BJ)": 37.9, "ωB97M-V in C-PCM": 52.3}, "energy_without_thermal_terms_by_ωB97M-V_kJ_per_mol": -16.7, "centre": "In2", "centre's_charge": 0.91, "centre's_neighbours": [{"atoms": "In2–Sb5", "group": "SbH₂, which leaves", "length_ang": 2.785, "bond_order": 0.99, "charge": 0.15}, {"atoms": "In2–Cl3", "group": "Cl", "length_ang": 2.508, "bond_order": 0.59, "charge": -0.55, "hydrogen_bonds_accepted": 1, "angle_from_the_leaving_atom": 117}, {"atoms": "In2–Cl4", "group": "Cl", "length_ang": 2.454, "bond_order": 0.68, "charge": -0.54, "hydrogen_bonds_accepted": 0, "angle_from_the_leaving_atom": 130}, {"atoms": "In2–O6", "group": "O(O)", "length_ang": 2.204, "bond_order": 0.35, "charge": -0.5, "hydrogen_bonds_accepted": 2, "angle_from_the_leaving_atom": 105}]}, {"point": "saddle 2", "what": "Between the two ends of its descents, Sb5–O6 forms, In2–Sb5 breaks and O6–O7 breaks.", "unstable_mode_per_cm": "485i", "that_mode_mostly_changes": ["O6–O7", "Sb5–O6"], "free_energy_at_25_C_kJ_per_mol": {"ωB97M-V": 120.0, "PBE0-D3(BJ)": 108.0, "r²SCAN-D4": 71.9, "LC-ωPBE-D3(BJ)": 141.0, "ωB97M-V in C-PCM": 112.3}, "energy_without_thermal_terms_by_ωB97M-V_kJ_per_mol": 58.4, "centre": "In2", "centre's_charge": 1.0, "centre's_neighbours": [{"atoms": "In2–Sb5", "group": "SbH₂, which leaves", "length_ang": 2.906, "bond_order": 0.74, "charge": 0.18}, {"atoms": "In2–O1", "group": "OH₂", "length_ang": 2.283, "bond_order": 0.28, "charge": -0.73, "hydrogen_bonds_accepted": 0, "angle_from_the_leaving_atom": 142}, {"atoms": "In2–Cl3", "group": "Cl", "length_ang": 2.493, "bond_order": 0.6, "charge": -0.54, "hydrogen_bonds_accepted": 1, "angle_from_the_leaving_atom": 118}, {"atoms": "In2–Cl4", "group": "Cl", "length_ang": 2.495, "bond_order": 0.61, "charge": -0.57, "hydrogen_bonds_accepted": 0, "angle_from_the_leaving_atom": 108}, {"atoms": "In2–O6", "group": "O(O)", "length_ang": 2.191, "bond_order": 0.39, "charge": -0.55, "hydrogen_bonds_accepted": 1, "angle_from_the_leaving_atom": 65}], "other_changing_bonds": [{"atoms": "Sb5–O6", "length_ang": 2.802, "bond_order": 0.21}, {"atoms": "O6–O7", "length_ang": 1.684, "bond_order": 0.71}]}, {"point": "the products' complex", "molecules": "InSbH₈O₄Cl₂ + 2 H₂O", "free_energy_at_25_C_kJ_per_mol": {"ωB97M-V": -295.0, "PBE0-D3(BJ)": -266.6, "r²SCAN-D4": -294.4, "LC-ωPBE-D3(BJ)": -298.4, "ωB97M-V in C-PCM": -298.8}, "energy_without_thermal_terms_by_ωB97M-V_kJ_per_mol": -361.0, "centre": "In2", "centre's_charge": 1.31, "centre's_neighbours": [{"atoms": "In2–Sb5", "group": "SbH₂(O), which leaves", "length_ang": 3.865, "bond_order": 0.04, "charge": 0.85}, {"atoms": "In2–Cl3", "group": "Cl", "length_ang": 2.483, "bond_order": 0.62, "charge": -0.56, "hydrogen_bonds_accepted": 0}, {"atoms": "In2–Cl4", "group": "Cl", "length_ang": 2.481, "bond_order": 0.64, "charge": -0.57, "hydrogen_bonds_accepted": 0}, {"atoms": "In2–O6", "group": "OH", "length_ang": 2.138, "bond_order": 0.42, "charge": -0.91, "hydrogen_bonds_accepted": 2}, {"atoms": "In2–O7", "group": "OH(Sb)", "length_ang": 2.241, "bond_order": 0.29, "charge": -0.84, "hydrogen_bonds_accepted": 0}, {"atoms": "In2–O9", "group": "OH₂", "length_ang": 2.299, "bond_order": 0.26, "charge": -0.74, "hydrogen_bonds_accepted": 0}, {"atoms": "In2–O10", "group": "OH₂", "length_ang": 2.304, "bond_order": 0.26, "charge": -0.74, "hydrogen_bonds_accepted": 0}]}], "barrier": {"at_25_C_kJ_per_mol": {"ωB97M-V": 120.0, "PBE0-D3(BJ)": 108.0, "r²SCAN-D4": 71.9, "LC-ωPBE-D3(BJ)": 141.0, "ωB97M-V in C-PCM": 112.3}, "range_over_the_methods_kJ_per_mol": 69.1, "that_range_as_percent_of_ωB97M-V's_barrier": 58, "by_ωB97M-V_it_runs": "from the separate reactants to saddle 2", "its_parts_by_ωB97M-V_kJ_per_mol": {"energy_in_a_vacuum": -18.1, "the_continuum": 76.5, "zero_point_energy": 3.2, "thermal_enthalpy": -2.4, "minus_T_times_entropy": 60.9}, "the_same_rise_by_the_structures'_B3LYP-D4_kJ_per_mol": 102.2}, "rates": [{"celsius": 25, "barrier_by_ωB97M-V_kJ_per_mol": 120.0, "log10_of_the_rate_per_second_with_1_mol_per_L_of_etchant": {"ωB97M-V": -8.2, "PBE0-D3(BJ)": -6.1, "r²SCAN-D4": 0.2, "LC-ωPBE-D3(BJ)": -11.9, "ωB97M-V in C-PCM": -6.9}}, {"celsius": 80, "barrier_by_ωB97M-V_kJ_per_mol": 131.3, "log10_of_the_rate_per_second_with_1_mol_per_L_of_etchant": {"ωB97M-V": -6.6, "PBE0-D3(BJ)": -4.8, "r²SCAN-D4": 0.6, "LC-ωPBE-D3(BJ)": -9.7, "ωB97M-V in C-PCM": -5.4}}], "another_path": {"mechanism": "oxidation in several steps", "points": ["the reactants' complex", {"point": "saddle 3", "what": "Between the two ends of its descents, Sb5–O7 forms, O6–O7 breaks, H18 moves from O7 to O10, H20 moves from O9 to O6 and H22 moves from O10 to O9.", "unstable_mode_per_cm": "516i", "that_mode_mostly_changes": ["O6–O7", "Sb5–O7"], "free_energy_at_25_C_kJ_per_mol": {"ωB97M-V": 122.5, "PBE0-D3(BJ)": 92.4, "r²SCAN-D4": 59.0, "LC-ωPBE-D3(BJ)": 137.4, "ωB97M-V in C-PCM": 118.5}, "energy_without_thermal_terms_by_ωB97M-V_kJ_per_mol": 70.1, "centre": "In2", "centre's_charge": 0.97, "centre's_neighbours": [{"atoms": "In2–Sb5", "group": "SbH₂(O), which leaves", "length_ang": 2.8, "bond_order": 0.9, "charge": 0.35}, {"atoms": "In2–O1", "group": "OH₂", "length_ang": 2.257, "bond_order": 0.28, "charge": -0.75, "hydrogen_bonds_accepted": 0, "angle_from_the_leaving_atom": 106}, {"atoms": "In2–Cl3", "group": "Cl", "length_ang": 2.447, "bond_order": 0.67, "charge": -0.55, "hydrogen_bonds_accepted": 0, "angle_from_the_leaving_atom": 125}, {"atoms": "In2–Cl4", "group": "Cl", "length_ang": 2.45, "bond_order": 0.67, "charge": -0.55, "hydrogen_bonds_accepted": 0, "angle_from_the_leaving_atom": 123}], "other_changing_bonds": [{"atoms": "Sb5–O7", "length_ang": 2.454, "bond_order": 0.3}, {"atoms": "O6–O7", "length_ang": 1.741, "bond_order": 0.72}]}, {"point": "intermediate 2", "what": "an intermediate with the bond whole, and no new group other than water on the metal, after the oxidant has split", "molecules": "InSbH₈O₄Cl₂ + 2 H₂O", "free_energy_at_25_C_kJ_per_mol": {"ωB97M-V": -213.7, "PBE0-D3(BJ)": -206.2, "r²SCAN-D4": -226.9, "LC-ωPBE-D3(BJ)": -231.8, "ωB97M-V in C-PCM": -205.7}, "energy_without_thermal_terms_by_ωB97M-V_kJ_per_mol": -279.3, "centre": "In2", "centre's_charge": 1.12, "centre's_neighbours": [{"atoms": "In2–Sb5", "group": "SbH₂(O), which leaves", "length_ang": 2.894, "bond_order": 0.63, "charge": 1.02}, {"atoms": "In2–O1", "group": "OH₂", "length_ang": 2.274, "bond_order": 0.27, "charge": -0.75, "hydrogen_bonds_accepted": 0, "angle_from_the_leaving_atom": 92}, {"atoms": "In2–Cl3", "group": "Cl", "length_ang": 2.482, "bond_order": 0.63, "charge": -0.56, "hydrogen_bonds_accepted": 0, "angle_from_the_leaving_atom": 102}, {"atoms": "In2–Cl4", "group": "Cl", "length_ang": 2.494, "bond_order": 0.62, "charge": -0.57, "hydrogen_bonds_accepted": 0, "angle_from_the_leaving_atom": 99}, {"atoms": "In2–O9", "group": "OH₂", "length_ang": 2.284, "bond_order": 0.26, "charge": -0.75, "hydrogen_bonds_accepted": 0, "angle_from_the_leaving_atom": 90}, {"atoms": "In2–O10", "group": "OH₂", "length_ang": 2.327, "bond_order": 0.24, "charge": -0.72, "hydrogen_bonds_accepted": 0, "angle_from_the_leaving_atom": 167}]}, {"point": "saddle 4", "what": "Between the two ends of its descents, H11 moves from O1 to O8 and H17 moves from O8 to O7.", "unstable_mode_per_cm": "1008i", "that_mode_mostly_changes": ["O8–H17", "O7–H17"], "free_energy_at_25_C_kJ_per_mol": {"ωB97M-V": -218.1, "PBE0-D3(BJ)": -214.0, "r²SCAN-D4": -238.0, "LC-ωPBE-D3(BJ)": -238.8, "ωB97M-V in C-PCM": -210.0}, "energy_without_thermal_terms_by_ωB97M-V_kJ_per_mol": -267.3, "note": "By ωB97M-V, with the thermal terms, it lies under a neighbouring minimum, and so is no barrier from that side.", "centre": "In2", "centre's_charge": 1.15, "centre's_neighbours": [{"atoms": "In2–Sb5", "group": "SbH₂(O), which leaves", "length_ang": 2.93, "bond_order": 0.58, "charge": 1.0}, {"atoms": "In2–O1", "group": "OH₂", "length_ang": 2.212, "bond_order": 0.33, "charge": -0.79, "hydrogen_bonds_accepted": 0, "angle_from_the_leaving_atom": 92}, {"atoms": "In2–Cl3", "group": "Cl", "length_ang": 2.49, "bond_order": 0.63, "charge": -0.57, "hydrogen_bonds_accepted": 0, "angle_from_the_leaving_atom": 100}, {"atoms": "In2–Cl4", "group": "Cl", "length_ang": 2.483, "bond_order": 0.63, "charge": -0.56, "hydrogen_bonds_accepted": 0, "angle_from_the_leaving_atom": 98}, {"atoms": "In2–O9", "group": "OH₂", "length_ang": 2.288, "bond_order": 0.26, "charge": -0.75, "hydrogen_bonds_accepted": 0, "angle_from_the_leaving_atom": 89}, {"atoms": "In2–O10", "group": "OH₂", "length_ang": 2.325, "bond_order": 0.24, "charge": -0.72, "hydrogen_bonds_accepted": 0, "angle_from_the_leaving_atom": 168}], "other_changing_bonds": [{"atoms": "O1–H11", "length_ang": 1.096, "bond_order": 0.55}, {"atoms": "O7–H17", "length_ang": 1.205, "bond_order": 0.44}, {"atoms": "O8–H11", "length_ang": 1.367, "bond_order": 0.3}, {"atoms": "O8–H17", "length_ang": 1.222, "bond_order": 0.42}]}, {"point": "intermediate 3", "what": "an intermediate with the bond whole, and no new group other than water on the metal, after the oxidant has split", "molecules": "InSbH₈O₄Cl₂ + 2 H₂O", "free_energy_at_25_C_kJ_per_mol": {"ωB97M-V": -255.6, "PBE0-D3(BJ)": -240.1, "r²SCAN-D4": -261.0, "LC-ωPBE-D3(BJ)": -266.5, "ωB97M-V in C-PCM": -254.5}, "energy_without_thermal_terms_by_ωB97M-V_kJ_per_mol": -323.3, "centre": "In2", "centre's_charge": 1.2, "centre's_neighbours": [{"atoms": "In2–Sb5", "group": "SbH₂(O), which leaves", "length_ang": 3.15, "bond_order": 0.4, "charge": 0.95}, {"atoms": "In2–O1", "group": "OH₂", "length_ang": 2.32, "bond_order": 0.25, "charge": -0.74, "hydrogen_bonds_accepted": 0, "angle_from_the_leaving_atom": 85}, {"atoms": "In2–Cl3", "group": "Cl", "length_ang": 2.467, "bond_order": 0.65, "charge": -0.55, "hydrogen_bonds_accepted": 0, "angle_from_the_leaving_atom": 91}, {"atoms": "In2–Cl4", "group": "Cl", "length_ang": 2.483, "bond_order": 0.63, "charge": -0.56, "hydrogen_bonds_accepted": 0, "angle_from_the_leaving_atom": 95}, {"atoms": "In2–O9", "group": "OH", "length_ang": 2.13, "bond_order": 0.43, "charge": -0.89, "hydrogen_bonds_accepted": 2, "angle_from_the_leaving_atom": 87}, {"atoms": "In2–O10", "group": "OH₂", "length_ang": 2.273, "bond_order": 0.28, "charge": -0.74, "hydrogen_bonds_accepted": 0, "angle_from_the_leaving_atom": 170}]}, {"point": "saddle 5", "what": "Between the two ends of its descents, In2–Sb5 breaks.", "unstable_mode_per_cm": "24i", "that_mode_mostly_changes": ["In2–Sb5"], "free_energy_at_25_C_kJ_per_mol": {"ωB97M-V": -252.9, "PBE0-D3(BJ)": -234.0, "r²SCAN-D4": -256.0, "LC-ωPBE-D3(BJ)": -260.8, "ωB97M-V in C-PCM": -249.8}, "energy_without_thermal_terms_by_ωB97M-V_kJ_per_mol": -315.4, "centre": "In2", "centre's_charge": 1.26, "centre's_neighbours": [{"atoms": "In2–Sb5", "group": "SbH₂(O), which leaves", "length_ang": 3.488, "bond_order": 0.23, "charge": 0.88}, {"atoms": "In2–O1", "group": "OH₂", "length_ang": 2.287, "bond_order": 0.27, "charge": -0.74, "hydrogen_bonds_accepted": 0, "angle_from_the_leaving_atom": 90}, {"atoms": "In2–Cl3", "group": "Cl", "length_ang": 2.479, "bond_order": 0.64, "charge": -0.56, "hydrogen_bonds_accepted": 0, "angle_from_the_leaving_atom": 95}, {"atoms": "In2–Cl4", "group": "Cl", "length_ang": 2.435, "bond_order": 0.68, "charge": -0.53, "hydrogen_bonds_accepted": 0, "angle_from_the_leaving_atom": 83}, {"atoms": "In2–O9", "group": "OH", "length_ang": 2.08, "bond_order": 0.51, "charge": -0.94, "hydrogen_bonds_accepted": 1, "angle_from_the_leaving_atom": 79}, {"atoms": "In2–O10", "group": "OH₂", "length_ang": 2.273, "bond_order": 0.26, "charge": -0.71, "hydrogen_bonds_accepted": 0, "angle_from_the_leaving_atom": 173}]}, "the products' complex"], "barrier_at_25_C_kJ_per_mol": {"ωB97M-V": 122.5, "PBE0-D3(BJ)": 92.4, "r²SCAN-D4": 59.0, "LC-ωPBE-D3(BJ)": 137.4, "ωB97M-V in C-PCM": 118.5}}, "a_third_path": {"mechanism": "oxidation in several steps", "points": ["the reactants' complex", {"point": "held point 1", "what": "No lower saddle was found for this part, in which In2–O6 forms. In its place this is the structure relaxed with In2–O6 held apart, from which DFT falls to the bonded side when it's let go.", "force_left_on_that_bond_eV_per_ang": 0.02, "free_energy_at_25_C_kJ_per_mol": {"ωB97M-V": 27.3, "PBE0-D3(BJ)": 22.8, "r²SCAN-D4": 24.5, "LC-ωPBE-D3(BJ)": 24.5, "ωB97M-V in C-PCM": 36.4}, "energy_without_thermal_terms_by_ωB97M-V_kJ_per_mol": -31.5, "centre": "In2", "centre's_charge": 0.93, "centre's_neighbours": [{"atoms": "In2–Sb5", "group": "SbH₂, which leaves", "length_ang": 2.784, "bond_order": 1.0, "charge": 0.21}, {"atoms": "In2–O1", "group": "OH₂", "length_ang": 2.256, "bond_order": 0.3, "charge": -0.74, "hydrogen_bonds_accepted": 0, "angle_from_the_leaving_atom": 112}, {"atoms": "In2–Cl3", "group": "Cl", "length_ang": 2.449, "bond_order": 0.69, "charge": -0.54, "hydrogen_bonds_accepted": 0, "angle_from_the_leaving_atom": 127}, {"atoms": "In2–Cl4", "group": "Cl", "length_ang": 2.518, "bond_order": 0.56, "charge": -0.53, "hydrogen_bonds_accepted": 2, "angle_from_the_leaving_atom": 121}, {"atoms": "In2–O6", "group": "OH(O)", "length_ang": 3.679, "bond_order": 0.04, "charge": -0.44, "hydrogen_bonds_accepted": 0, "angle_from_the_leaving_atom": 82}]}, {"point": "intermediate 4", "what": "an intermediate with the bond whole, and a new group other than water on the metal", "molecules": "InSbH₆O₃Cl₂ + 3 H₂O", "free_energy_at_25_C_kJ_per_mol": {"ωB97M-V": 17.2, "PBE0-D3(BJ)": 17.4, "r²SCAN-D4": 11.1, "LC-ωPBE-D3(BJ)": 18.2, "ωB97M-V in C-PCM": 11.5}, "energy_without_thermal_terms_by_ωB97M-V_kJ_per_mol": -44.8, "centre": "In2", "centre's_charge": 0.91, "centre's_neighbours": [{"atoms": "In2–Sb5", "group": "SbH₂, which leaves", "length_ang": 2.785, "bond_order": 0.98, "charge": 0.15}, {"atoms": "In2–Cl3", "group": "Cl", "length_ang": 2.449, "bond_order": 0.69, "charge": -0.54, "hydrogen_bonds_accepted": 0, "angle_from_the_leaving_atom": 130}, {"atoms": "In2–Cl4", "group": "Cl", "length_ang": 2.533, "bond_order": 0.55, "charge": -0.53, "hydrogen_bonds_accepted": 2, "angle_from_the_leaving_atom": 130}, {"atoms": "In2–O7", "group": "OH(O)", "length_ang": 2.595, "bond_order": 0.16, "charge": -0.4, "hydrogen_bonds_accepted": 0, "angle_from_the_leaving_atom": 87}, {"atoms": "In2–O9", "group": "OH₂", "length_ang": 2.354, "bond_order": 0.24, "charge": -0.75, "hydrogen_bonds_accepted": 0, "angle_from_the_leaving_atom": 96}]}, {"point": "saddle 6", "what": "Between the two ends of its descents, Sb5–O6 forms, In2–Sb5 breaks, O6–O7 breaks and H12 moves from O1 to O7.", "unstable_mode_per_cm": "526i", "that_mode_mostly_changes": ["O6–O7", "Sb5–O6"], "free_energy_at_25_C_kJ_per_mol": {"ωB97M-V": 128.8, "PBE0-D3(BJ)": 109.8, "r²SCAN-D4": 53.1, "LC-ωPBE-D3(BJ)": 153.9, "ωB97M-V in C-PCM": 113.6}, "energy_without_thermal_terms_by_ωB97M-V_kJ_per_mol": 67.9, "centre": "In2", "centre's_charge": 1.06, "centre's_neighbours": [{"atoms": "In2–Sb5", "group": "SbH₂, which leaves", "length_ang": 2.912, "bond_order": 0.69, "charge": 0.14}, {"atoms": "In2–O1", "group": "OH₂", "length_ang": 2.277, "bond_order": 0.28, "charge": -0.75, "hydrogen_bonds_accepted": 0, "angle_from_the_leaving_atom": 147}, {"atoms": "In2–Cl3", "group": "Cl", "length_ang": 2.466, "bond_order": 0.65, "charge": -0.56, "hydrogen_bonds_accepted": 0, "angle_from_the_leaving_atom": 114}, {"atoms": "In2–Cl4", "group": "Cl", "length_ang": 2.519, "bond_order": 0.58, "charge": -0.6, "hydrogen_bonds_accepted": 0, "angle_from_the_leaving_atom": 98}, {"atoms": "In2–O6", "group": "OH(O)", "length_ang": 2.267, "bond_order": 0.26, "charge": -0.47, "hydrogen_bonds_accepted": 0, "angle_from_the_leaving_atom": 69}, {"atoms": "In2–O8", "group": "OH₂", "length_ang": 2.383, "bond_order": 0.22, "charge": -0.76, "hydrogen_bonds_accepted": 0, "angle_from_the_leaving_atom": 89}], "other_changing_bonds": [{"atoms": "Sb5–O6", "length_ang": 2.999, "bond_order": 0.22}, {"atoms": "O6–O7", "length_ang": 1.793, "bond_order": 0.71}]}, "the products' complex"], "barrier_at_25_C_kJ_per_mol": {"ωB97M-V": 128.8, "PBE0-D3(BJ)": 109.8, "r²SCAN-D4": 53.1, "LC-ωPBE-D3(BJ)": 153.9, "ωB97M-V in C-PCM": 113.6}}, "net_reaction": {"about": "That bond's reaction with the neutral reagent, between separate molecules in the continuum with no explicit water, each at 1 mol/L but for water, which is pure. The form of [OH2]->[In]([Cl])([Cl])[O][SbH2] that is used has OH(In) and OH(In)(Sb) in place of the named form's O(In)(Sb) and OH₂(In), since none was found that is clearly lower by ωB97M-V. The path's own products may differ from these, as by taking up water. Against eight measured equilibria, ωB97M-V's net reactions are 28 kJ/mol (109%) too favourable for the four in which HF replaces a borate's OH, and 6 (47%) off on average for the rest.", "smiles": "OO + [OH2]->[In]([Cl])([Cl])[SbH2] >> O + [OH2]->[In]([Cl])([Cl])[O][SbH2]", "free_energy_at_25_C_kJ_per_mol": {"ωB97M-V": -281.0, "PBE0-D3(BJ)": -260.1, "r²SCAN-D4": -270.6, "LC-ωPBE-D3(BJ)": -289.7, "CCSD(T)": -294.3, "ωB97M-V in C-PCM": -264.0}, "energy_without_thermal_terms_by_ωB97M-V_kJ_per_mol": -290.7}, "other_saddles_or_held_points": {"about": "These are the structures' own B3LYP-D4 energies, with no thermal terms, above the reactants' complex. None is on the paths above.", "list": [{"between": ["the reactants' complex", "the products' complex"], "is_a_saddle": true, "energy_kJ_per_mol": 85.0, "changing_bonds_ang": ["In–Sb 2.92", "In–O 2.28", "Sb–O 2.99", "O–O 1.81", "O–H 1.70"]}, {"between": ["the reactants' complex", "the products' complex"], "is_a_saddle": true, "energy_kJ_per_mol": 111.8, "changing_bonds_ang": ["In–Sb 2.89", "In–O 2.23", "Sb–O 2.87", "O–O 1.64", "O–H 1.04", "O–H 1.50"]}]}, "starts_in_the_search": 13686, "doubts": ["Some of these results are doubtful; see the notes after them."], "series": ["InCl₂(H₂O) bound to an element of group V, in which what changes is the group that leaves", "InCl₂(H₂O)–SbH₂ with each etchant"], "structures_ang": {"the separate cluster": ["O 0.270 -1.469 0.713", "In 0.158 0.838 0.497", "Cl -1.489 1.176 2.294", "Cl 2.294 1.158 1.666", "Sb -0.308 1.463 -2.175", "H 0.198 -1.806 1.624", "H -0.432 -1.922 0.213", "H -1.553 0.276 -2.203", "H 0.862 0.286 -2.627"], "the reactants' complex": ["O -0.584 1.499 -0.033", "In 1.125 1.470 -1.479", "Cl 2.556 -0.084 -0.090", "Cl 2.012 3.633 -0.747", "Sb 0.386 0.709 -4.054", "O 0.157 1.424 2.584", "O 1.554 1.110 2.732", "O 0.341 -2.257 -1.253", "O -1.651 -0.956 0.058", "O -1.027 -0.936 2.745", "H -1.066 0.624 -0.055", "H -0.290 1.594 0.911", "H 1.259 -0.759 -3.854", "H -1.026 -0.013 -3.388", "H -0.298 0.540 2.746", "H 1.815 0.784 1.840", "H 0.327 -1.924 -2.167", "H 1.100 -1.791 -0.852", "H -2.525 -1.166 -0.305", "H -0.996 -1.498 -0.455", "H -1.347 -1.025 1.815", "H -1.822 -0.979 3.299"], "saddle 1": ["O 1.532 2.046 1.594", "In -0.650 1.227 1.533", "Cl -0.747 2.354 3.833", "Cl -1.775 3.070 0.288", "Sb -1.422 -1.435 1.907", "O 1.140 1.770 -1.067", "O 0.345 0.700 -0.486", "O -1.065 -0.660 -2.250", "O 0.323 -2.710 -1.628", "O 1.741 -1.418 -0.141", "H 1.736 2.203 0.644", "H 1.628 2.899 2.047", "H -2.322 -1.401 0.442", "H -2.805 -0.939 2.803", "H 0.463 2.440 -1.281", "H -0.584 -0.049 -1.610", "H -0.299 -1.954 -1.959", "H -1.969 -0.726 -1.906", "H 1.035 -2.170 -0.914", "H 0.825 -3.035 -2.395", "H 1.262 -0.513 -0.232", "H 1.605 -1.699 0.779"], "intermediate 1": ["O 0.295 -2.669 -1.036", "In 0.308 1.722 1.122", "Cl -1.955 2.795 0.987", "Cl 1.762 3.699 1.119", "Sb 0.487 -0.634 2.596", "O 0.444 1.093 -0.986", "O 0.504 2.105 -2.014", "O -1.270 -0.649 -1.409", "O 2.347 -0.891 -0.818", "O -2.882 -0.304 0.616", "H 1.126 -2.128 -0.961", "H 0.419 -3.230 -1.817", "H 0.678 0.257 4.055", "H 2.192 -0.668 2.361", "H -0.557 0.138 -1.281", "H -0.382 2.511 -1.980", "H -0.732 -1.509 -1.285", "H -1.917 -0.569 -0.631", "H 1.771 -0.100 -0.945", "H 2.611 -0.848 0.115", "H -2.747 0.646 0.811", "H -2.502 -0.765 1.382"], "saddle 2": ["O -1.360 -1.433 0.149", "In 0.719 -1.162 1.052", "Cl 1.723 -2.861 -0.471", "Cl -0.104 -2.596 2.921", "Sb 2.475 0.865 2.171", "O 0.818 0.709 -0.084", "O 0.140 1.124 -1.568", "O 0.627 -1.048 -2.879", "O -0.953 2.385 1.269", "O -2.289 0.982 -0.572", "H -1.974 -1.904 0.735", "H -1.810 -0.583 -0.107", "H 2.892 -0.443 3.224", "H 3.720 0.387 1.086", "H -0.839 1.089 -1.334", "H 0.341 0.278 -2.105", "H 1.016 -1.679 -2.237", "H 1.305 -0.928 -3.562", "H -0.222 1.827 0.905", "H -1.024 2.126 2.201", "H -2.077 1.596 0.178", "H -3.124 1.268 -0.972"], "the products' complex": ["O 1.230 -2.601 -0.137", "In 0.683 0.887 0.749", "Cl -0.486 1.766 2.755", "Cl 2.797 2.150 1.053", "Sb -3.131 0.261 0.711", "O 1.390 -0.096 -1.013", "O -1.169 -0.289 0.291", "O -0.111 1.116 -2.833", "O -0.323 2.490 -0.557", "O 1.355 -0.954 1.960", "H 2.019 -3.121 -0.351", "H 1.338 -1.728 -0.617", "H -3.209 -0.719 2.124", "H -3.735 -1.036 -0.249", "H 2.316 0.143 -1.170", "H -1.025 -1.249 0.321", "H -0.883 0.565 -3.035", "H 0.477 0.547 -2.251", "H -0.381 2.095 -1.474", "H -1.239 2.680 -0.289", "H 0.753 -1.182 2.688", "H 1.334 -1.725 1.325"], "saddle 3": ["O -0.768 3.007 -1.350", "In 0.759 2.095 -2.741", "Cl 2.156 4.094 -2.931", "Cl -0.670 2.151 -4.730", "Sb 1.555 -0.297 -1.522", "O 1.161 -3.101 1.565", "O 1.287 -1.856 0.355", "O -1.934 1.069 -0.036", "O -1.043 -2.432 3.008", "O -0.312 -0.115 1.810", "H -1.219 2.288 -0.799", "H -0.386 3.636 -0.715", "H 1.223 -1.321 -2.847", "H 3.227 -0.193 -1.858", "H 1.022 -3.831 0.937", "H -2.749 1.342 0.412", "H -1.371 0.658 0.668", "H 0.760 -1.195 0.883", "H -1.842 -2.829 2.629", "H -0.289 -2.797 2.472", "H 0.138 0.473 2.436", "H -0.704 -0.846 2.354"], "intermediate 2": ["O -0.028 1.709 -0.408", "In -1.427 -0.070 -0.626", "Cl -1.981 0.599 -2.951", "Cl -3.239 -1.739 -0.231", "Sb 0.792 -1.878 -1.057", "O 2.541 1.252 -0.646", "O 2.370 -1.270 -0.099", "O 1.512 -0.383 2.180", "O -1.030 -0.098 1.623", "O -2.880 1.613 0.061", "H 0.963 1.541 -0.542", "H -0.260 2.442 -1.000", "H 1.364 -2.128 -2.638", "H 0.620 -3.490 -0.546", "H 2.548 0.245 -0.467", "H 2.857 1.359 -1.555", "H 1.893 -0.777 1.317", "H 1.661 -1.052 2.864", "H -0.052 -0.224 1.863", "H -1.505 -0.829 2.050", "H -2.918 1.688 1.030", "H -3.801 1.490 -0.224"], "saddle 4": ["O 1.703 -0.609 -0.289", "In 0.821 1.310 0.368", "Cl 2.448 2.576 -1.028", "Cl -0.093 3.200 1.692", "Sb -1.388 1.055 -1.539", "O -2.136 -1.676 0.725", "O -1.778 -0.864 -1.774", "O 0.331 -2.062 -1.730", "O -0.282 -0.114 1.778", "O 2.399 1.073 2.059", "H 1.095 -1.265 -0.922", "H 2.533 -0.461 -0.769", "H -1.276 1.584 -3.150", "H -2.942 1.617 -1.159", "H -2.112 -1.405 -0.242", "H -3.028 -1.456 1.036", "H -0.743 -1.479 -1.776", "H 0.181 -2.902 -1.272", "H -1.008 -0.690 1.380", "H 2.953 1.855 2.221", "H -0.700 0.366 2.512", "H 3.021 0.347 1.880"], "intermediate 3": ["O 0.277 1.342 -1.110", "In -1.147 -0.434 -0.663", "Cl -1.788 -0.239 -3.038", "Cl -2.627 -2.336 -0.066", "Sb 1.315 -2.240 -1.437", "O -1.898 1.461 2.431", "O 3.044 -1.498 -0.704", "O 2.091 0.683 0.750", "O -0.276 -0.297 1.275", "O -2.672 1.149 -0.087", "H 1.076 1.272 -0.521", "H 0.610 1.341 -2.022", "H 1.903 -2.482 -3.019", "H 1.570 -3.841 -0.909", "H -1.203 0.803 2.137", "H -1.416 2.276 2.638", "H 2.826 -0.710 -0.157", "H 2.471 1.251 1.437", "H 1.250 0.282 1.127", "H -0.301 -1.167 1.701", "H -2.611 1.957 -0.623", "H -2.492 1.427 0.859"], "saddle 5": ["O -0.792 -1.535 -0.299", "In 1.374 -0.885 -0.639", "Cl 3.791 -0.398 -0.903", "Cl 0.758 -0.751 -2.991", "Sb 0.383 2.459 -0.632", "O -1.452 2.219 0.246", "O -0.963 0.512 2.346", "O -2.597 0.209 -1.139", "O 1.302 -0.513 1.407", "O 1.741 -3.128 -0.584", "H -1.481 -0.896 -0.658", "H -0.981 -1.608 0.651", "H -0.310 3.341 -1.927", "H 0.790 3.883 0.240", "H -1.319 1.663 1.057", "H -0.085 0.141 2.035", "H 0.928 -3.639 -0.426", "H -0.776 0.932 3.198", "H -2.524 0.395 -2.087", "H 2.090 -0.016 1.677", "H 2.363 -3.408 0.109", "H -2.240 1.022 -0.683"], "held point 1": ["O -1.377 -2.096 -1.868", "In -0.539 -1.471 0.131", "Cl -1.721 -3.222 1.369", "Cl -2.128 0.459 0.436", "Sb 2.213 -1.065 0.030", "O -0.111 -0.127 3.529", "O -1.156 0.864 3.474", "O -0.727 -0.261 -3.624", "O 2.081 1.359 3.003", "O -0.098 1.736 -1.848", "H -1.147 -1.420 -2.584", "H 0.073 -0.504 -4.115", "H 2.122 -1.084 -1.687", "H 1.958 0.638 0.044", "H 0.704 0.413 3.335", "H -1.485 0.778 2.551", "H -0.456 0.492 -3.039", "H -2.343 -2.204 -1.890", "H 2.181 1.431 2.039", "H 1.976 2.275 3.307", "H -0.760 1.561 -1.152", "H 0.738 1.449 -1.441"], "intermediate 4": ["O -0.518 2.171 -2.096", "In -1.330 -0.151 0.798", "Cl -2.911 -0.373 2.656", "Cl 0.348 1.407 1.883", "Sb -1.177 -1.580 -1.587", "O 1.107 -1.460 2.951", "O 0.343 -1.864 1.799", "O 1.752 0.926 -0.953", "O -2.320 1.767 -0.142", "O 2.115 -1.748 -0.159", "H -0.799 1.666 -2.875", "H 0.291 1.710 -1.777", "H -1.232 -3.067 -0.725", "H -2.896 -1.551 -1.693", "H 1.058 -0.479 2.891", "H 1.035 -1.880 1.063", "H 2.577 1.377 -1.192", "H 1.545 1.237 -0.049", "H -1.697 2.009 -0.886", "H -2.365 2.544 0.438", "H 2.046 -0.825 -0.498", "H 3.028 -1.836 0.153"], "saddle 6": ["O -1.745 0.408 -1.034", "In -0.903 1.064 0.977", "Cl -2.823 0.353 2.351", "Cl -1.706 3.395 0.462", "Sb 1.449 1.780 2.537", "O 0.895 1.339 -0.377", "O 0.660 1.056 -2.131", "O -0.244 -1.224 1.082", "O -2.100 -2.298 -0.683", "O 2.207 -1.060 -0.197", "H -1.909 -0.565 -1.045", "H -0.970 0.574 -1.635", "H 2.017 3.143 1.672", "H 2.670 0.757 1.913", "H 1.476 0.535 -0.292", "H 0.670 1.999 -2.372", "H 0.636 -1.308 0.649", "H -0.863 -1.753 0.529", "H -2.970 -2.579 -0.357", "H 3.019 -1.126 0.330", "H 2.387 -1.542 -1.020", "H -1.855 -2.950 -1.359"]}, "notes_on_the_results": {"doubts": ["For saddle 5: the surface is so flat that the vibrations don't confirm it as a saddle.", "For saddle 6: Its closed shell is unstable: letting the spins polarise lowers PBE0's energy by 0.04 eV in a small basis, but the energies are the closed shell's."]}, "run_times": ["search by a learned potential (OrbMol-v2) plus a model of solvation, 7 runs (10 to 22 atoms): 42 to 1,751 s each on 16 vCPUs (AMD EPYC, Intel Xeon).", "convergence of saddles, with the descents to their ends, by B3LYP-D4 in C-PCM water, in PySCF, 14 runs (22 atoms): 392 to 1,983 s each on 8 vCPUs (AMD EPYC, Intel Xeon).", "relaxation of the lowest candidates by B3LYP-D4 in C-PCM water, in PySCF, 11 runs (22 atoms): 76 to 603 s each on 8 vCPUs (AMD EPYC, Intel Xeon).", "search by a learned potential (OrbMol-v2) plus a model of solvation, 2 runs (22 atoms): 306 s each on 32 vCPUs (AMD EPYC).", "vibrations by B3LYP-D4 in C-PCM water, in PySCF, 19 runs (10 to 22 atoms): 129 to 1,322 s each on 16 vCPUs (AMD EPYC, Intel Xeon).", "def2-TZVPD single points in PySCF, in four functionals in SMD water, and in ωB97M-V also in C-PCM and a vacuum, 30 runs (3 to 22 atoms): 18 to 1,320 s each on 4 vCPUs (AMD EPYC, Intel Xeon).", "search by a learned potential (OrbMol-v2) plus a model of solvation, 4 runs (3 to 10 atoms): 10 to 213 s each on 4 vCPUs (AMD EPYC).", "relaxation of the lowest candidates by B3LYP-D4 in C-PCM water, in PySCF, 6 runs (3 to 13 atoms): 17 to 241 s each on 4 vCPUs (AMD EPYC).", "vibrations by B3LYP-D4 in C-PCM water, in PySCF, 4 runs (3 to 13 atoms): 7 to 235 s each on 4 vCPUs (AMD EPYC, Intel Xeon)."]}